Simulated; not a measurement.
{"formula": "LiAcTeO5", "space_group": "C2/c", "property": "orbital make-up of the electronic states", "method": {"name": "r²SCAN, with Löwdin's projections of the states", "program": "our DFT code", "known_error": "In our tests on 61 crystals, our DFT code and VASP agreed within 0.05 eV on a centre and 1 point on a share nine times in ten, but another choice of orbitals often changes a share by 10 to 60% of itself, and typically moves a centre by 0.1 eV, or by 0.3 for an early metal's d and 0.7 for a metal's p."}, "notes": ["Our DFT code projects the states on free atoms' orbitals, made orthogonal by Löwdin's method, and our own script averages over energy, so counts and shares are approximate.", "A shell's centre is the mean energy of the middle 80% of its filled states, over all its element's atoms, and its marks are the means around their 10% and 90% points. Its count includes its share of the bonds, so a formally empty shell has one too.", "What a shell has below the lowest energy that is counted, as in the 2s bands of N, O and F, is left out, so its count can be short.", "Energies are from the valence-band top, and states are counted down to −12 eV, or −17 for Te 5s. A shell may have gaps between its marks, so its centre is a mean and needn't be a level. Weight in a distant band can pull a mark far out, and the centre too.", "The shares of the highest filled and the lowest empty state are means over any states that are degenerate with them. Those within 0.3 eV can differ, since a flatter band nearby can outweigh that state.", "The rest of the states lies in shells that aren't named, such as most elements' outer s, or in no orbital, as between the atoms. At the lowest empty state it is so large that the named shells are a poor description. Most metals' empty p shells aren't projected on, so their neighbours' counts and shares take in part of that weight.", "The d shell of Ac is wide enough to take in part of the neighbours' states, so its weight in the filled states can be too high.", "The f shell of Ac is empty in the free atom, so its count is mixed in from other states, and its weight in the filled states depends much on the projection.", "These states are calculated without spin–orbit coupling, which would split Te 5p.", "The remaining notes are on the crystal's structure and ground state.", "The gap in r²SCAN is typically 20 to 30% too narrow, by our tests."], "structure": {"cell": {"a": 6.459, "b": 9.505, "c": 7.255, "beta": 106.82}, "sites": [["Li", "4e", 0, 0.3087, 0.25], ["Ac", "4e", 0, 0.6545, 0.25], ["Te", "4a", 0, 0, 0], ["O", "4e", 0, 0.9272, 0.25], ["O", "8f", 0.0942, 0.1848, 0.0867], ["O", "8f", 0.2018, 0.444, 0.4464]], "relaxed_in": "r²SCAN", "starting_structure": "a calculated one from the Alexandria database"}, "values": {"filled_shells": {"Ac 6d": {"electrons_per_atom": 1.0, "centre_eV": -2.38, "lower_mark_eV": -5.0, "upper_mark_eV": -0.8}, "Ac 5f": {"electrons_per_atom": 0.4, "centre_eV": -1.93, "lower_mark_eV": -5.3, "upper_mark_eV": -0.4}, "Te 5s": {"electrons_per_atom": 0.7, "centre_eV": -9.14, "lower_mark_eV": -11.1, "upper_mark_eV": -6.2}, "Te 5p": {"electrons_per_atom": 1.2, "centre_eV": -5.09, "lower_mark_eV": -7.7, "upper_mark_eV": -3.6}, "O 2p": {"electrons_per_atom": 5.0, "centre_eV": -1.97, "lower_mark_eV": -5.3, "upper_mark_eV": -0.5}}, "shares_within_0.3_eV_of_the_valence_band_top_percent": {"O 2p": 94, "Ac 5f": 2, "Ac 6d": 1, "the rest": 3}, "shares_within_0.3_eV_of_the_conduction_band_bottom_percent": {"O 2p": 36, "Te 5s": 26, "Ac 5f": 2, "Ac 6d": 2, "the rest": 34}, "shares_of_the_highest_filled_state_percent": {"O 2p": 95, "Ac 6d": 1, "Ac 5f": 1, "the rest": 2}, "shares_of_the_lowest_empty_state_percent": {"O 2p": 32, "Te 5s": 24, "Ac 5f": 2, "Ac 6d": 1, "the rest": 40}}, "ground_state": {"method": "r²SCAN", "program": "our DFT code", "energy_above_hull_meV_per_atom": 0, "magnetic_order": "none"}, "run_times": {"this_property": ["Our DFT code, r²SCAN single point with density of states (16 atoms, 100 k-points, 968-point k-mesh for the density of states): 24 s on 16 vCPUs (AMD EPYC)."]}}